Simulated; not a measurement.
{"formula": "SrMnSeO6", "space_group": "P312", "property": "electronic permittivity and Born charges", "method": {"name": "HSE06 perturbation theory, with the ions held, on the structure from r²SCAN+U (U = 1.7 eV on Mn), in its magnetic order and averaged over that order's domains", "program": "dft", "known_error": "In our tests of HSE06 on 15 magnetic insulators, beside four in which it gave no value or didn't finish, the electronic permittivity was typically 6% from the measured one, and no crystal's mean error was much over 10%, except in two compounds of Eu, whose values were 20 and 51% too high."}, "notes": ["The indices and the reflectance, at normal incidence, hold well below the gap and above the vibrations, and the polarisability is by Clausius and Mossotti's relation. A single permittivity is a mean over directions, and the single index and the reflectance follow from the mean electronic permittivity. The principal indices are listed lowest first, and the birefringence is their spread.", "Tensors have x along a and y in the plane of a and b, and a Born tensor is that of the atom at its site's listed position, with a row for each direction of the field.", "The structure's stability wasn't tested in HSE06.", "The remaining notes are on the crystal's structure and ground state.", "In our tests on oxides, the gap in r²SCAN with a U missed measured ones by 0.5 eV on average, and was about as often too wide as too narrow.", "r²SCAN+U can choose the wrong magnetic order, or give one to a crystal that really has none."], "structure": {"cell": {"a": 4.91, "c": 5.411}, "sites": [["Sr", "1a", 0, 0, 0], ["Mn", "1d", "1/3", "2/3", 0.5], ["Se", "1f", "2/3", "1/3", 0.5], ["O", "6l", 0.3873, 0.0145, 0.6902]], "relaxed_in": "r²SCAN+U (U = 1.7 eV on Mn)", "starting_structure": "a calculated one, made by putting other elements into a structure from the Materials Project or the Crystallography Open Database and relaxing it with the learned potential PET-OMat"}, "values": {"electronic_permittivity": 3.96, "refractive_index": 1.99, "principal_refractive_indices": [1.735, 2.105, 2.105], "birefringence": 0.37, "reflectance_below_the_gap": 0.11, "electronic_polarisability_Å3_per_formula_unit": 13.4, "electronic_permittivity_tensor": [[4.43, 0, 0], [0, 4.43, 0], [0, 0, 3.01]], "born_charges_e": [{"site": "Sr", "mean": 2.78, "tensor": [[2.39, 0, 0], [0, 2.39, 0], [0, 0, 3.54]]}, {"site": "Mn", "mean": 3.64, "tensor": [[4.52, 0, 0], [0, 4.52, 0], [0, 0, 1.88]]}, {"site": "Se", "mean": 4.81, "tensor": [[6.04, 0, 0], [0, 6.04, 0], [0, 0, 2.33]]}, {"site": "O", "mean": -1.87, "tensor": [[-1.47, 0.41, 0.41], [0.14, -2.85, -0.3], [0.45, -0.07, -1.29]]}]}, "ground_state": {"method": "r²SCAN+U", "program": "dft", "energy_above_hull_meV_per_atom": 81, "magnetic_order": "antiferromagnetic"}, "run_times": {"this_property": ["HSE06 single point (18 atoms, 18 k-points, spin-polarised): 35 s on 16 vCPUs (AMD EPYC).", "HSE06 DFPT permittivity and Born charges with their ground state (18 atoms, 18 k-points, further k-points of its own for the field's response, spin-polarised): 4.4 min on 16 vCPUs (AMD EPYC).", "Together these used 79 vCPU-minutes."]}}